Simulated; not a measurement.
{"property": "core-level binding energies and their shifts (XPS)", "surface": "bare W(110)", "species": "What this step leaves on the surface.", "step": "Further dissociation, on bare W(110): first SiH₄ dissociates at its bond to H; then the fragment gives H to the face; and in this step the fragment gives H to the face", "equation": "SiH₂* → SiH* + H*", "notation": "A star marks what is bound to the surface.", "molecules": ["SiH₄, silane"], "structure_from": "r²SCAN+rVV10 in our DFT code relaxed it, after a search with a learned potential. In that functional the step's energy is -0.44 eV, where a negative one is downhill. That doesn't show that the step occurs, and the product may have lower forms.", "series": ["Core levels after a step on several surfaces: first SiH₄ dissociates at its bond to H; then the fragment gives H to the face; and in this step the fragment gives H to the face, changing the surface", "Core levels after a step on bare W(110): SiH₄ loses one H after another, the first as it arrives from the gas, changing the number of ligands already lost"], "slab": "The slab was cut from the bulk crystal, with 4 atomic layers. The lowest 2 are held at the bulk's places. Here its cell has 64 W, Si and 4 H in all, on 1.13 nm², which makes 0.88 of the added species per nm².", "definition": "A binding energy is the energy that takes one electron out of that atom's core shell, with the other electrons relaxed and the nuclei held, as in the main line of an X-ray photoelectron spectrum (XPS). It counts from the Fermi level. For a shift from a gas, the clean face's work function is added. A shift is this line less the other, so that a positive one is a higher binding energy. Its initial-state part is the change in the depth of the shell's Kohn–Sham level without a hole, and its final-state part is the rest, which is negative where the hole is better screened. Satellites, multiplets and vibrations are left out.", "method": "Plane-wave PAW DFT in VASP 6.6.1, in r²SCAN, RPBE and PBEsol, all on that one structure, with a cutoff of 450 eV, real-space projectors, Gaussian smearing of 0.15 eV, a Γ-centred 3×3 mesh, and the Coulomb kernel cut off across the vacuum. The PAW files are W_sv_GW, Si_GW and H. Each energy is the difference of two self-consistent total energies, with and without the hole (ΔSCF). The hole is spherical and has no spin, and the rest of the core is frozen. The runs have no spin. The electron goes to the Fermi level. Our own classical correction, for a charge and its mirror image with the calculated dipole, takes out the repulsion of the hole's periodic images. Charges are Bader's, from critic2, and count the hole's own. They're only a rough guide to a shift, since a hole makes its atom's basin swell, and the border between two atoms of one element moves easily. So a species' gain of Bader electrons overstates what the hole draws from the slab, most of all where its atom is bonded to the surface. A bond here is a distance within about 0.4 Å of the sum of two covalent radii. For H that is 0.3 Å, so a line's fragment may be named without an H that bridges to the surface.", "scale": "The calculation gives only differences, so each functional is made to match one measured line of each element, which no shift depends on: Si 2p3/2 at 107.1 eV in SiH4 gas (our estimate from the 107.3 eV that Ozaki et al., 2016 give for Si 2p, which we take for the doublet's centre); W 4f7/2 at 31.4 eV from the Fermi level in tungsten (as given by the X-Ray Data Booklet).", "known_errors": "Our lab check was on faces of metals, clean and with atoms or small molecules. r²SCAN missed 19 measured shifts of the substrate's own top atoms by 0.07 eV on average, or 20% of their mean size (RPBE by 0.06 eV and PBEsol by 0.06 eV), and by 0.1 at most, and had the right sign in 15 of the 15 of 0.2 eV or more. It missed 34 binding energies by 0.20 eV on average, or 0.05% (RPBE by 0.26 eV and PBEsol by 0.27 eV), and by 0.7 at most. In a change of those from one species or surface to another it missed by 0.29 eV, or 23% of the changes' mean size. That met our own marks. It had no case like this one, with such a species on this sort of substrate, so these values' errors may be larger. On the molecules by which we chose the PAW files, r²SCAN's shifts differed on average from those of all-electron PySCF, whose whole core relaxes, by 0.18 eV for Si (7%; 6 molecules; 0.11 eV in the final-state part alone) and 0.07 eV for W (1%; 4 molecules; 0.03 eV in the final-state part alone). In tests on Al, Cu or Ru, a line moved by 0.02 eV on average and 0.07 at most with the holes twice as far apart, at the same coverage (6 holes, in PBEsol); by 0.01 eV on average and 0.02 at most with a finer k-mesh (6 holes, in PBEsol); by 0.04 eV on average and 0.14 at most with a cutoff of 600 eV and exact projectors (6 holes, in r²SCAN). At the top of a tall species the holes' distance moved one by 0.11 eV. No thicker slab of a metal was tested. No shift of a surface species from a free molecule was checked against measurements, and such a one also has the error of the face's vacuum level. The lines are for this coverage, and include the field of the species in the other cells. In three PBEsol tests outside metals, a quarter of the coverage moved a line by 0.14 to 0.37 eV, or 14 to 27% of the species' change to the vacuum level. A line also depends on its structure: bonds 0.02 Å shorter moved one molecule's Hf 4f by 0.22 eV.", "substrate": {"about": "Its own lines are of a hole in a supercell of 64 atoms of the bulk crystal, at the slab's calculated lattice. The scales' crystals have lattices of their own, so even a pure metal's line can differ a little from the one that sets its scale.", "binding_energy_eV": {"W 4f7/2": {"r²SCAN": 31.39, "RPBE": 31.39, "PBEsol": 31.39}}, "clean_face's_work_function_eV": {"r²SCAN": 4.92, "RPBE": 4.68, "PBEsol": 4.92}, "work_function_with_the_species_in_r²SCAN_eV": 4.86}, "lines": [{"line": "Si 2p3/2", "atom": "Si1", "which_is": "Si in SiH, bonded to H, and to 4 W of the surface", "atoms_like_it_with_itself": 1, "bond_lengths_ang": {"H": [1.49], "surface W": [2.45, 2.46, 2.76, 2.84]}, "height_over_the_clean_face's_outermost_heavy_atom_ang": 1.8, "binding_energy_eV": {"r²SCAN": 98.61, "RPBE": 98.72, "PBEsol": 98.84}, "shifts": [{"from": "free SiH4's Si bonded to 4 H", "eV": {"r²SCAN": -3.57, "RPBE": -3.69, "PBEsol": -3.34}, "initial-state_part_in_r²SCAN_eV": 0.48, "final-state_part_in_r²SCAN_eV": -4.05}], "in_r²SCAN": {"bader_charge_without_and_with_the_hole_e": [0.35, -0.41], "species'_gain_of_bader_electrons_with_the_hole": 1.42, "correction_for_the_hole's_images_already_included_eV": 0.0}}, {"line": "W 4f7/2", "atom": "W2", "which_is": "surface W bonded to H and 10 W, and to Si of the species", "atoms_like_it_with_itself": 2, "bond_lengths_ang": {"H": [1.98], "W": "2.69 to 3.32", "species Si": [2.46]}, "height_over_the_clean_face's_outermost_heavy_atom_ang": 0.0, "binding_energy_eV": {"r²SCAN": 31.13, "RPBE": 31.13, "PBEsol": 31.13}, "shifts": [{"from": "the substrate's own line", "eV": {"r²SCAN": -0.26, "RPBE": -0.26, "PBEsol": -0.26}, "initial-state_part_in_r²SCAN_eV": -0.13, "final-state_part_in_r²SCAN_eV": -0.13}], "in_r²SCAN": {"bader_charge_without_and_with_the_hole_e": [0.13, -0.51], "range_of_the_like_atoms'_initial-state_shifts_from_this_one_eV": [0.0, 0.28], "correction_for_the_hole's_images_already_included_eV": 0.0}}, {"line": "W 4f7/2", "atom": "W3", "which_is": "surface W bonded to H and 10 W", "atoms_like_it_with_itself": 7, "bond_lengths_ang": {"H": [2.05], "W": "2.68 to 3.16"}, "height_over_the_clean_face's_outermost_heavy_atom_ang": 0.0, "binding_energy_eV": {"r²SCAN": 31.21, "RPBE": 31.21, "PBEsol": 31.21}, "shifts": [{"from": "the substrate's own line", "eV": {"r²SCAN": -0.18, "RPBE": -0.18, "PBEsol": -0.18}, "initial-state_part_in_r²SCAN_eV": 0.01, "final-state_part_in_r²SCAN_eV": -0.19}], "in_r²SCAN": {"bader_charge_without_and_with_the_hole_e": [0.1, -0.48], "range_of_the_like_atoms'_initial-state_shifts_from_this_one_eV": [-0.09, 0.03], "correction_for_the_hole's_images_already_included_eV": 0.0}}, {"line": "W 4f7/2", "atom": "W4", "which_is": "surface W bonded to 10 W, and to Si of the species", "atoms_like_it_with_itself": 2, "bond_lengths_ang": {"W": "2.68 to 3.32", "species Si": [2.45]}, "height_over_the_clean_face's_outermost_heavy_atom_ang": 0.0, "binding_energy_eV": {"r²SCAN": 31.04, "RPBE": 31.04, "PBEsol": 31.05}, "shifts": [{"from": "the substrate's own line", "eV": {"r²SCAN": -0.36, "RPBE": -0.35, "PBEsol": -0.34}, "initial-state_part_in_r²SCAN_eV": -0.25, "final-state_part_in_r²SCAN_eV": -0.11}], "in_r²SCAN": {"bader_charge_without_and_with_the_hole_e": [-0.03, -0.69], "range_of_the_like_atoms'_initial-state_shifts_from_this_one_eV": [0.0, 0.28], "correction_for_the_hole's_images_already_included_eV": 0.0}}], "agreement_of_the_functionals": {"shifts_whose_sign_they_agree_on": 4, "shifts_whose_sign_they_disagree_on": 0, "their_mean_span": "0.10 eV, or 9% of the shifts' mean size"}, "clean_face's_top_atoms'_binding_energies_in_r²SCAN_eV": ["W bonded to 10 W, 0.0 Å deep: 31.16", "W bonded to 14 W, 2.2 Å deep: 31.40"], "structure": {"about": "In Å, with z along the outward normal. The atoms with lines are numbered, and the rest of the species and the slab's nearest atoms follow.", "cell_ang": [[10.951, 0.0, 0.0], [-3.65, 10.325, 0.0], [0.0, 0.0, 20.0]], "atoms": ["Si1 0.00 0.00 0.00", "W2 0.94 1.40 -1.79", "W3 2.73 3.90 -1.83", "W4 -0.97 -1.32 -1.82", "H -0.02 0.06 1.49", "H 1.25 3.03 -0.71", "W 1.82 2.63 -4.02", "W 3.63 5.19 -3.99", "W -1.86 -2.57 -4.02", "W -0.04 3.93 -1.82", "W -3.69 -1.26 -1.83", "W 0.00 -3.85 -1.82", "W -0.02 0.03 -3.99", "W 3.67 1.33 -1.82", "W 5.45 3.87 -1.82", "W 1.76 -1.25 -1.72", "W -1.82 1.30 -1.75", "W 1.80 6.49 -1.84", "W -2.78 -3.83 -1.84", "W 0.89 -2.55 -3.99", "W 4.56 2.61 -4.00", "W -2.75 0.02 -3.99", "W -0.93 2.61 -3.99", "W 0.89 5.20 -4.00", "H 3.28 -0.36 -0.72", "W 2.71 0.04 -3.98"]}, "run_times": ["the ground state of a slab in VASP, in PBEsol and then RPBE and then r²SCAN (69 atoms): 3,246 s on 16 vCPUs (Intel Xeon).", "a core hole of a slab in VASP, in PBEsol and then RPBE and then r²SCAN, 4 runs (69 atoms): 7,092 to 10,506 s each on 16 vCPUs (AMD EPYC, Intel Xeon)."]}